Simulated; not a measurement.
{"formula": "MnCr2O8", "space_group": "P-3", "property": "band gap and magnetic moments under pressure", "method": {"name": "r²SCAN+U+rVV10 (U = 1.7 eV on Mn and 1 eV on Cr), from cells of slightly less and more volume with the shape and atoms relaxed, at 0 K", "program": "dft", "known_error": "In our tests of r²SCAN on nine mostly stiff crystals without moments, the gap's dE/d ln V was on average 1.0 eV from the measured one and its dE/dP 7 meV per GPa, though a soft crystal's error per GPa can be many times that, and those tests say nothing of a magnet's slopes."}, "notes": ["Its molecules, chains or layers are only weakly bound to one another, so the modulus, and any slope per GPa, is rough.", "The remaining notes are on the crystal's structure and ground state.", "In our tests on oxides, the gap in r²SCAN with a U missed measured ones by 0.5 eV on average, and was about as often too wide as too narrow.", "r²SCAN+U+rVV10 can choose the wrong magnetic order, or give one to a crystal that really has none."], "caution": "Some of these results are doubtful; see the notes after them.", "structure": {"cell": {"a": 4.97, "c": 6.618}, "sites": [["Mn", "1a", 0, 0, 0], ["Cr", "2d", "1/3", "2/3", 0.247], ["O", "2d", "1/3", "2/3", 0.4831], ["O", "6g", 0.0444, 0.325, 0.1658]], "relaxed_in": "r²SCAN+U+rVV10 (U = 1.7 eV on Mn and 1 eV on Cr)", "starting_structure": "a calculated one, made by putting other elements into a structure from the Materials Project or the Crystallography Open Database and relaxing it with the learned potential PET-OMat"}, "values": {"gap_slope_with_pressure_meV_per_GPa": 24.2, "gap_slope_with_log_volume_eV": -0.73, "least_direct_gap_slope_with_log_volume_eV": -0.56, "log_moment_slope_with_log_volume": 0.02, "hydrostatic_bulk_modulus_GPa": 30.4}, "ground_state": {"method": "r²SCAN+U+rVV10", "program": "dft", "energy_above_hull_meV_per_atom": 99, "band_gap_eV": 1.75, "magnetic_order": "ferromagnetic", "kind_of_order_is_decided_in_this_method": false}, "notes_on_the_results": {"notes": ["With 2% less and more volume (steps of 0.02 in ln V), and the shape and atoms relaxed, in the same magnetic order, the pressure changes by +0.67 and −0.54 GPa, which is a bulk modulus of 30.4 GPa. Each 1% of volume changes a by 0.25% and c by 0.50%.", "The r²SCAN+U+rVV10 gap changes by +16 meV when squeezed and by −13 meV when stretched, so dE/d ln V is −0.73 eV and dE/dP is 24.2 meV per GPa.", "The least direct gap changes by +12 meV when squeezed and by −10 meV when stretched, so its dE/d ln V is −0.56 eV and its dE/dP is 18.4 meV per GPa.", "The integral of the spin density's size, which is 0.31 μB per atom, changes by −0.06% when squeezed and by +0.02% when stretched, so d ln m/d ln V is 0.02. The net moment doesn't change.", "A slope of under 1 eV in the volume is within the method's error, so even its sign is unsure.", "The remaining notes are on the crystal's structure and ground state.", "The magnetic order is undecided, since the lowest states are too close to rank with confidence."]}, "run_times": {"this_property": ["r²SCAN+U+rVV10 relaxation in a fixed cell, 7 runs (11 atoms, 288 k-points, spin-polarised): from 10 s (1 step) to 26 s (6 steps) on 16 vCPUs (AMD EPYC), summing to 2.0 min.", "r²SCAN+U+rVV10 single point with band energies, 3 runs (11 atoms, 288 k-points, spin-polarised): from 7 s (bands at 33 k-points) to 14 s (bands at 51 k-points) on 16 vCPUs (AMD EPYC), summing to 34 s.", "Together these used 41 vCPU-minutes."]}}